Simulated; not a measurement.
{"formula": "Mg2Ag3Zn2", "space_group": "C2/m", "property": "relaxed structure and formation energy", "method": {"name": "r²SCAN", "program": "dft", "known_error": "On alloys and other crystals with few anions or none in our tests, it missed measured formation enthalpies by 0.05 eV per atom and volumes by 1.5% on average. Its competing phases and elements may have used any of our builds. Put on one zero, their energies agreed within 0.13 meV per atom in nine of ten, but about one magnetic run in fifty ended in another state."}, "notes": ["The hull is built from a list of measured and predicted phases of these elements, in the same method. Most of those were relaxed by a learned potential and then loosely by DFT, which in a few left the potential's cell as it was.", "In our tests the cohesive energies of 22 transition metals missed by 0.4 eV per atom on average, and a compound carries its elements' errors in proportion.", "The states at the Fermi level are averaged over about 0.1 eV.", "A label such as Ag1 counts that element's sites, in the structure's order.", "The formation energy is relative to hcp Mg, fcc Ag and hcp Zn.", "Our list of phases has no other structure of this formula, so none was compared."], "caution": "Some of these results are doubtful; see the notes after them.", "values": {"formation_energy_eV_per_atom": -0.127, "energy_above_hull_meV_per_atom": 25, "cohesive_energy_eV_per_atom": 2.27, "band_gap_eV": 0.0, "states_at_fermi_level_per_eV_per_atom": 0.27, "unenhanced_sommerfeld_coefficient_mJ_per_K2_per_mol_of_atoms": 0.63, "density_g_per_cm3": 7.14, "volume_Å3_per_atom": 16.72, "magnetic_order": "none", "dimensions_of_bonding": 3, "is_polar": false, "nearest_neighbours_Å": {"Zn–Zn": 2.62, "Ag–Zn": 2.69, "Mg–Ag": 2.83}, "neighbours": {"Mg": "7 Ag (2 at 2.83, 4 at 2.85 and 1 at 2.91 Å), 4 Zn (2 at 2.89, 1 at 3.17 and 1 at 3.20 Å) and 3 Mg (2 at 3.22 and 1 at 3.33 Å)", "Ag1": "6 Zn (4 at 2.69 and 2 at 3.13 Å), 4 Mg at 2.85 Å and 4 Ag (2 at 3.21 and 2 at 3.22 Å)", "Ag2": "2 Zn at 2.73 Å, 5 Mg (2 at 2.83, 2 at 2.85 and 1 at 2.91 Å) and 6 Ag at 2.92 to 3.27 Å", "Zn": "2 Zn at 2.62 Å, 5 Ag (2 at 2.69, 2 at 2.73 and 1 at 3.13 Å) and 4 Mg (2 at 2.89, 1 at 3.17 and 1 at 3.20 Å)"}, "lowest_mixture_of_other_formulas": [{"formula": "Mg2AgZn3", "space_group": "R-3m", "share_of_atoms": 0.534, "formation_energy_eV_per_atom": -0.176, "structure_is_from": "Alexandria"}, {"formula": "MgAg3", "space_group": "Cmcm", "share_of_atoms": 0.431, "formation_energy_eV_per_atom": -0.13, "structure_is_by_analogy": true}, {"formula": "Ag6Zn7", "space_group": "R-3m", "share_of_atoms": 0.035, "formation_energy_eV_per_atom": -0.052, "structure_is_from": "Alexandria"}], "energy_above_that_mixture_meV_per_atom": 25}, "structure": {"cell": {"a": 9.916, "b": 3.224, "c": 7.338, "beta": 94.08}, "sites": [["Mg", "4i", 0.4195, 0, 0.2927], ["Ag", "2a", 0, 0, 0], ["Ag", "4i", 0.1443, 0, 0.4053], ["Zn", "4i", 0.2961, 0, 0.8779]], "relaxed_in": "r²SCAN", "before_relaxation": {"source": "a calculated one from the Alexandria database", "space_group": "C2/m", "cell": {"a": 9.36, "b": 3.957, "c": 6.568, "beta": 95.94}, "sites": [["Mg", "4i", 0.427, 0, 0.2813], ["Ag", "2a", 0, 0, 0], ["Ag", "4i", 0.1434, 0, 0.4263], ["Zn", "4i", 0.2869, 0, 0.8618]]}}, "notes_on_the_results": {"notes": ["DFT reaches this structure both by itself and after a learned potential has taken the relaxation's first steps. No distortion of lower symmetry was looked for, except any that an order of spins or orbitals brings, so the crystal may be unstable against one.", "The crystal's relaxation moved far from the starting structure.", "No lower state came from starting with parallel spins."]}, "run_times": {"relaxation_and_ground_state": ["The learned potential PET-MAD, first guess at the structure, which DFT may not use (7 atoms): 17 s on 4 vCPUs (AMD EPYC).", "r²SCAN single point, 6 runs (7 atoms): from 7 s (72 k-points, spin-polarised) to 19 s (750 k-points) on 4 vCPUs (AMD EPYC), summing to 74 s.", "r²SCAN relaxation, 4 runs (7 atoms): from 9 s (400 k-points, 6 steps) to 15 s (750 k-points, 6 steps) on 16 vCPUs (AMD EPYC), summing to 52 s.", "r²SCAN relaxation (7 atoms, 120 k-points, 5 steps): 13 s on 4 vCPUs (AMD EPYC).", "r²SCAN single point with band energies (7 atoms, 384 k-points, bands at 533 k-points): 13 s on 16 vCPUs (AMD EPYC).", "Together these used 24 vCPU-minutes."]}}